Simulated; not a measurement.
{"formula": "Cs2UO4", "space_group": "I4/mmm", "property": "barrier to an atom's migration", "of": {"atom": "O", "mechanism": "interstitial", "path": "the easiest"}, "method": {"name": "r²SCAN in a supercell, on paths from nudged elastic bands in the learned potential PET-OMat", "program": "The DFT code, with UPET 0.3.1 and ASE 3.30 for the paths", "known_error": "For insulators' own interstitials we have compared only four barriers with measurements, and plain r²SCAN was 0.2 to 0.4 eV too low for F in three fluorites, and 0.06 for Ag in AgBr; the highest of those barriers is about 1.0 eV."}, "notes": ["The barrier is the least energy, above the lowest form of one isolated interstitial, at which the hops that were found join into an endless path. The energy to make the interstitial, its binding to other defects, and zero-point motion are left out.", "The supercell has 63 atoms and repeats every 12.0 Å, with the crystal's lattice held. The supercell is neutral, but its interstitial may pass charge to the crystal's bands, and a real one may be charged.", "Each energy has its own size correction, for the strain between the defect and its periodic copies, which the potential finds in a cell of 252 atoms.", "An element's sites are numbered in the order in which the structure lists them.", "The search follows a limited number of forms and hops, and can miss a lower path.", "Fixed settings of the search for hops, unless a run says otherwise: BFGS relaxes the defect's forms to 0.015 eV/Å or for 150 steps, whichever comes first. Each hop is first relaxed halfway along, in up to 5 of the roomiest ways past the atoms in between. Only hops that may bear on a barrier, and a few more, get a band, by one of those ways. Another way gets one only if its middle lies below that band's top, so a lower way can be missed. A band starts with 5 to 9 images between its ends, and has springs of 1 eV/Å² and the improved tangent. FIRE moves it to 0.3 eV/Å or for 25 steps, and then, with its top image climbing and looser limits for the others, to 0.04 eV/Å or for 80 steps. A band that passes a resting place is split there. A top image that hasn't settled is then moved on its own, by BFGS. A hop is given up if its ends relax to other places, if over 0.12 eV/Å is left on its top image, or if an atom jumps over 2.2 Å between images. In a larger cell BFGS relaxes each form and saddle to 0.01 eV/Å or for 110 steps, with a saddle kept from moving along its unstable mode, or along its band if none is found. It counts as lost there if its fastest atom's distance to one of its 4 nearest neighbours changes by over 0.3 Å. Any band still running 120 minutes into the search is stopped, and so is any relaxation at 180 minutes.", "Fixed settings of the denser bands in PET-OMat: up to 12 hops that still have no saddle, and may decide the easiest path or the barrier that was asked for, get such bands from two starts, and keep the lower. Those have 7 to 35 images between their ends, whatever number the run has set, and springs of 5 eV/Å². FIRE moves them whole for up to 250 steps, and only then do their top images climb, by BFGS. They are given up 220 minutes into the search, and in this potential the search's other two limits on time are 180 minutes longer than usual.", "Fixed settings of DFT's correction of a hop: it takes up to 10 quasi-Newton steps, which start from the potential's force constants and move no atom over 0.2 Å. They end once the next is predicted to change the energy by under 0.02 eV, or 0.06 after the last that is allowed, and that change is added. A saddle whose first forces reach 0.15 eV/Å (rms) is also tested by a step off it, if any step is left.", "The values leave out spin–orbit coupling.", "The remaining notes are on the crystal's structure and ground state.", "Where empty 5f levels set the gap, that in r²SCAN can be far narrower than a hybrid functional's, and we haven't tested it against measurement.", "With spin–orbit coupling a gap in r²SCAN is usually too narrow, so it needn't be nearer the real one than the gap without."], "caution": "Some of these results are doubtful; see the notes after them.", "values": {"barrier_eV": 1.49, "path_crosses_the_crystal": "in the ab plane", "hops_calculated_in_DFT": [{"between": "form A and form A", "length_Å": 2.65, "direction": "in the ab plane", "saddle_above_the_lowest_form_eV": 1.49}, {"between": "form B and form C", "atoms_move_by_Å": [2.62, 0.76], "saddle_above_the_lowest_form_eV": 1.75}], "neighbours_of_the_atom_that_moves_farthest": {"at_the_limiting_saddle": "1 U at 2.13 Å, 2 Cs at 2.76 Å and 2 O at 1.87 Å", "nearest_other_atom_there": "O at 2.86 Å", "nearest_U_there_had_they_not_moved": "2.00 Å"}, "size_correction_in_the_barrier_eV": -0.02, "by_the_learned_potential_alone": {"barrier_eV": 1.29, "energies_along_the_limiting_hop_without_size_correction_eV": [0.0, 0.35, 1.3, 0.55, 0.14, 0.02, 0.0], "limiting_hop_bows_by_Å": 0.0}}, "structure": {"cell": {"a": 4.404, "c": 14.974}, "sites": [["Cs", "4e", 0, 0, 0.3445], ["U", "2a", 0, 0, 0], ["O", "4c", 0, 0.5, 0], ["O", "4e", 0, 0, 0.1284]], "relaxed_in": "r²SCAN", "starting_structure": "a calculated one from the Materials Project"}, "ground_state": {"method": "r²SCAN", "program": "dft", "energy_above_hull_meV_per_atom": 0, "magnetic_order": "none"}, "notes_on_the_results": {"notes": ["The potential's own figures, the hops' lengths, the neighbours at the saddle and the size corrections come from structures that the learned potential PET-OMat relaxed and DFT didn't. The potential was trained on PBE.", "As the potential relaxes it, without DFT, the interstitial can rest in several forms. Form A is at (0.17, 0.50, 0.00), with 1 O at 1.46 Å. Form B, which is 0.24 eV higher, is a pair of O atoms 1.44 Å apart, in place of one on a site of O2. Form C, which is 0.48 eV higher, is at (0.00, 0.50, 0.05), with 1 O at 1.46 Å.", "For the interstitial and the saddle, DFT's energy is that of a structure which the potential relaxed and DFT didn't, since DFT's forces on it were already small.", "The interstitial and the saddle were both started with a spin, and ended with none.", "On the potential's interstitial and saddle, r²SCAN found forces of 0.07 eV/Å (rms), for which the change from relaxing, under 0.02 eV, was only estimated.", "Of 40 candidate hops, the potential has a finished band for 27. The search dropped 10 of the 40 beforehand, for lying over about 5 eV halfway or for sliding to another resting place. With no correction for the cell's size, it has the limiting hop's top at 1.30 eV. The lowest hops that this calculation left to the potential are one from form B to form B, in which the interstitial only turns in place, 2 atoms moving by 1.02 and 1.02 Å, with its top at 0.36 eV; one from form A to form C, of 0.73 Å along c, at 0.60 eV; one from form B to form B, in which 3 atoms move, but not in step, by 3.79, 0.76 and 0.76 Å, at 2.20 eV. Those with no finished band include one from form A to form A, of 0.73 Å along a, whose roughly relaxed middle lies at 0.00 eV.", "Joining hops into one network in all three directions takes 2.38 eV without a size correction, by a calculation that rests partly on structures which only the potential relaxed.", "For such a defect a potential can be much farther from DFT than for a simple ion in a salt. To the potential this lattice is squeezed, with a mean pressure of 1.1 GPa, which can shift its own values.", "In the supercell the potential has 1.30 eV for the saddle that limits its own easiest path, and on the same structures, with no atom moved, a second potential, MACE-MPA-0, has 1.26 eV."]}, "run_times": {"this_property": ["The learned potential PET-OMat, relaxations and nudged elastic bands for an interstitial's hops, then single points of the smaller cell in MACE-MPA-0 (64 atoms, at least 27 paths, minima and saddles relaxed again with 253 atoms): 3.8 h on 16 vCPUs (AMD EPYC).", "The learned potential PET-OMat, finite-difference Hessian to precondition DFT's steps, 3 runs (64 atoms): 35 to 40 s each on 4 vCPUs (AMD EPYC), summing to 1.9 min.", "r²SCAN single point, 4 runs (64 atoms, 1 k-point, spin-polarised): 45 to 81 s each on 4 vCPUs (AMD EPYC), summing to 4.4 min.", "Together these used 61 vCPU-hours."]}}